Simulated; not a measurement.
{"material": "Ti(0001) on KCl(001) (rock salt structure)", "family": "metal films on oxides and halides", "design": {"metal": "Ti(0001)", "substrate": "KCl(001)"}, "interface": "Ti(0001) on KCl(001) (rock salt structure)", "metal_structure": "hcp", "model": "A clean film on a clean face, at 0 K. It is strained to a common cell with at least six of its atoms to a layer, and never to a smaller one or a multiple of that, even where the two lattices match, so it usually meets the face at many different sites. The work of adhesion is the work to part them, or twice the metal's surface energy if that is less. The contact angle follows from it by the Young–Dupré equation.", "method": "r²SCAN+rVV10 with PAW at 450 eV, in the DFT code. The learned potential PET-MAD searched for the face's reconstruction and the film's placing, and DFT relaxed the lowest that it found, with the ceramic's lower half held and the film's outer layers rigid. There is no dipole correction. Each material's crystal and surface energy, and an insulator's band edges, were calculated once beforehand, and aren't among this design's timed runs.", "check_against_measurements": {"summary": "The work of adhesion was compared with published wetting, mostly read at second hand (Harding 1970, Ogino 1973, Li 1992, Gladkikh 2015, and others). Nearly all is of liquid drops, whose works were divided by 0.78, the median ratio of the liquids' measured tensions to the calculated surface energies. On 46 pairs, changes were 0.73 J/m² off, against 0.84 for predicting none, but changes of substrate alone were no better than predicting none, and Fe, Co and Ni on silica came out about 1 J/m² too low. So the least change is supported only for a change of metal. A single contact angle, fitted to all pairs, does better, at 0.60. Pairs that reacted in the laboratory were left out, though some are allowed here, such as Ti on MgO. The angle was not scored, and the height and the barrier are unchecked. Three pairs that were found later, on Y₂O₃ and BaTiO₃, were missed by 0.4 to 0.6 J/m², and leave those figures nearly as they are. Only 16 of the listed crystals were compared, so the rest are unchecked, as are films of Sb, Bi and compounds.", "properties": {"work of adhesion": {"bar": "missed, with an error in a change of 0.73 J/m² where at most 0.45 was allowed, and 73% of signs right where 80% were needed", "least_change_taken_as_resolved": "0.8 J/m²"}}, "failed": {"a work of adhesion's change between two substrates": "an error in a change of 0.68 J/m², against a bar of 0.45 and 0.60 for predicting no change"}}, "caution": "Some of these results are doubtful; see the notes after them.", "work_of_adhesion_J_per_m2": 0.53, "work_to_part_J_per_m2": 0.53, "work_to_part_before_sides_relax_J_per_m2": 0.86, "work_to_part_by_PET_MAD_J_per_m2": 0.36, "given_back_as_sides_relax_J_per_m2": {"film": 0.11, "ceramic": 0.21}, "contact_angle_degrees": 141, "metal_surface_energy_J_per_m2": 2.4, "ceramic_surface_energy_mean_of_both_faces_J_per_m2": 0.21, "first_layer_above_highest_ceramic_atom_angstrom": 2.0, "first_layer_to_nearest_ceramic_atom": {"Ti–K": {"least_angstrom": 3.39, "mean_angstrom": 3.72, "film_atoms": 15, "film_atoms_near_the_least": 6, "near_means_within_angstrom": 0.35}, "Ti–Cl": {"least_angstrom": 2.67, "mean_angstrom": 3.34, "film_atoms": 15, "film_atoms_near_the_least": 8, "near_means_within_angstrom": 0.35}}, "in_the_top_angstrom_of_a_cell_of_the_bare_face": "1 Cl and 1 K", "area_angstrom2": 116.6, "film_principal_strains": [0.0432, 0.0038], "angle_as_laid_between_film_shortest_in_plane_bond_and_face_shortest_repeat_degrees": 0.0, "k_mesh": [3, 2, 1], "electron_barrier_with_HSE06_edges_eV": 1.15, "ceramic_HSE06_gap_on_its_mesh_eV": 6.6, "barrier_range_over_the_middle_atoms_eV": 0.7, "barrier_definition": "The bulk's HSE06 conduction edge, lined up on the electrostatic potential at the slab's middle atoms, less the slab's r²SCAN+rVV10 Fermi level. The range is the span of those atoms' line-ups. That span is between single sites of a thin, relaxed slab, and isn't the mean's error. In 173 test designs the innermost atoms alone moved the mean by at most about 0.25 eV.", "bulk_HSE06_and_r2SCAN_edges_seconds_on_16_CPUs": 6, "structure_relaxed_by_PET_MAD": {"cell_angstrom": [[-8.818, 0.0, 0.0], [-4.409, -13.227, 0.0], [0.0, 0.0, 27.286]], "elements": ["K", "K", "K", "K", "K", "K", "Cl", "Cl", "Cl", "Cl", "Cl", "Cl", "K", "K", "K", "K", "K", "K", "Cl", "Cl", "Cl", "Cl", "Cl", "Cl", "K", "K", "K", "K", "K", "K", "Cl", "Cl", "Cl", "Cl", "Cl", "Cl", "Ti", "Ti", "Ti", "Ti", "Ti", "Ti", "Ti", "Ti", "Ti", "Ti", "Ti", "Ti", "Ti", "Ti", "Ti", "Ti", "Ti", "Ti", "Ti", "Ti", "Ti", "Ti", "Ti", "Ti", "Ti", "Ti", "Ti", "Ti", "Ti", "Ti", "Ti", "Ti", "Ti", "Ti", "Ti", "Ti", "Ti", "Ti", "Ti", "Ti", "Ti", "Ti", "Ti", "Ti", "Ti", "Ti", "Ti", "Ti", "Ti", "Ti", "Ti", "Ti", "Ti", "Ti", "Ti", "Ti", "Ti", "Ti", "Ti", "Ti"], "positions_angstrom": [[-6.612, -6.613, 5.518], [-6.612, -2.204, 5.518], [-11.021, -6.613, 5.518], [-2.203, -2.204, 5.518], [-6.612, -11.022, 5.518], [-11.021, -11.022, 5.518], [-8.818, -8.818, 5.5], [-8.818, -4.409, 5.5], [-4.409, -8.818, 5.5], [-4.409, -4.409, 5.5], [-4.409, 0.0, 5.5], [-8.818, 0.0, 5.5], [-8.818, -8.818, 8.635], [-8.818, -4.409, 8.635], [-4.409, -8.818, 8.635], [-4.409, -4.409, 8.635], [-4.409, 0.0, 8.635], [0.0, 0.0, 8.635], [-6.613, -6.613, 8.635], [-6.613, -2.204, 8.635], [-2.204, -6.613, 8.635], [-2.204, -2.204, 8.635], [-6.613, -11.022, 8.635], [-11.022, -11.022, 8.635], [-6.841, -6.748, 11.754], [-6.808, -2.163, 11.871], [-1.985, -6.774, 11.771], [-2.051, -2.167, 11.876], [-6.401, -10.86, 11.746], [-11.243, -10.884, 11.736], [-8.827, -9.179, 11.827], [-8.841, -4.458, 11.816], [-4.419, -8.485, 11.86], [-4.437, -4.051, 12.884], [-8.844, -13.36, 12.959], [-13.248, -13.111, 11.789], [-13.277, -7.589, 14.701], [-7.394, -7.262, 15.11], [-5.994, -10.12, 15.146], [-10.325, -7.272, 15.145], [-8.854, -9.693, 14.589], [-7.246, -12.747, 14.915], [-11.717, -10.116, 15.114], [-10.435, -12.733, 14.923], [-8.854, -15.32, 14.787], [-13.248, -12.82, 14.506], [-11.786, -15.313, 15.224], [-10.354, -17.997, 14.935], [-14.716, -15.313, 15.234], [-13.258, -17.884, 14.51], [-16.147, -17.967, 14.922], [-5.819, -6.472, 17.12], [-8.83, -6.295, 17.133], [-7.46, -9.08, 17.133], [-11.896, -6.434, 17.111], [-10.248, -9.123, 17.138], [-8.822, -11.57, 16.882], [-13.234, -9.013, 17.121], [-11.828, -11.776, 17.119], [-10.21, -14.343, 17.151], [-14.687, -11.808, 17.122], [-13.238, -14.238, 17.177], [-11.826, -17.106, 17.127], [-7.482, -14.34, 17.146], [-14.683, -17.12, 17.13], [-8.839, -16.926, 17.028], [-13.252, -7.428, 19.473], [-7.374, -7.428, 19.473], [-5.904, -10.073, 19.473], [-10.313, -7.428, 19.473], [-8.843, -10.073, 19.473], [-7.374, -12.718, 19.473], [-11.782, -10.073, 19.473], [-10.313, -12.718, 19.473], [-8.843, -15.364, 19.473], [-13.252, -12.718, 19.473], [-11.782, -15.364, 19.473], [-10.313, -18.009, 19.473], [-14.722, -15.364, 19.473], [-13.252, -18.009, 19.473], [-16.192, -18.009, 19.473], [-5.904, -6.546, 21.786], [-8.843, -6.546, 21.786], [-7.374, -9.191, 21.786], [-11.782, -6.546, 21.786], [-10.313, -9.191, 21.786], [-8.843, -11.837, 21.786], [-13.252, -9.191, 21.786], [-11.782, -11.837, 21.786], [-10.313, -14.482, 21.786], [-14.722, -11.837, 21.786], [-13.252, -14.482, 21.786], [-11.782, -17.127, 21.786], [-7.374, -14.482, 21.786], [-14.722, -17.127, 21.786], [-8.843, -17.127, 21.786]]}, "structure_relaxed_by_DFT": {"cell_angstrom": [[-8.818, 0.0, 0.0], [-4.409, -13.227, 0.0], [0.0, 0.0, 27.286]], "elements": ["K", "K", "K", "K", "K", "K", "Cl", "Cl", "Cl", "Cl", "Cl", "Cl", "K", "K", "K", "K", "K", "K", "Cl", "Cl", "Cl", "Cl", "Cl", "Cl", "K", "K", "K", "K", "K", "K", "Cl", "Cl", "Cl", "Cl", "Cl", "Cl", "Ti", "Ti", "Ti", "Ti", "Ti", "Ti", "Ti", "Ti", "Ti", "Ti", "Ti", "Ti", "Ti", "Ti", "Ti", "Ti", "Ti", "Ti", "Ti", "Ti", "Ti", "Ti", "Ti", "Ti", "Ti", "Ti", "Ti", "Ti", "Ti", "Ti", "Ti", "Ti", "Ti", "Ti", "Ti", "Ti", "Ti", "Ti", "Ti", "Ti", "Ti", "Ti", "Ti", "Ti", "Ti", "Ti", "Ti", "Ti", "Ti", "Ti", "Ti", "Ti", "Ti", "Ti", "Ti", "Ti", "Ti", "Ti", "Ti", "Ti"], "positions_angstrom": [[-6.612, -6.613, 5.518], [-6.612, -2.204, 5.518], [-11.021, -6.613, 5.518], [-2.203, -2.204, 5.518], [-6.612, -11.022, 5.518], [-11.021, -11.022, 5.518], [-8.818, -8.818, 5.5], [-8.818, -4.409, 5.5], [-4.409, -8.818, 5.5], [-4.409, -4.409, 5.5], [-4.409, 0.0, 5.5], [-8.818, 0.0, 5.5], [-8.818, -8.818, 8.635], [-8.818, -4.409, 8.635], [-4.409, -8.818, 8.635], [-4.409, -4.409, 8.635], [-4.409, 0.0, 8.635], [0.0, 0.0, 8.635], [-6.613, -6.613, 8.635], [-6.613, -2.204, 8.635], [-2.204, -6.613, 8.635], [-2.204, -2.204, 8.635], [-6.613, -11.022, 8.635], [-11.022, -11.022, 8.635], [-6.803, -6.757, 11.775], [-6.788, -2.178, 11.849], [-2.05, -6.752, 11.77], [-2.066, -2.177, 11.849], [-6.418, -10.867, 11.714], [-11.254, -10.867, 11.717], [-8.837, -9.149, 11.824], [-8.833, -4.453, 11.802], [-4.425, -8.532, 11.59], [-4.428, -4.126, 12.863], [-8.842, -13.44, 12.94], [-13.245, -13.136, 11.784], [-13.246, -7.552, 14.827], [-7.38, -7.257, 15.131], [-5.917, -10.132, 15.106], [-10.3, -7.25, 15.115], [-8.838, -9.697, 14.618], [-7.246, -12.718, 14.977], [-11.758, -10.135, 15.121], [-10.446, -12.723, 14.974], [-8.842, -15.379, 14.771], [-13.256, -12.759, 14.561], [-11.824, -15.325, 15.194], [-10.4, -17.949, 14.995], [-14.677, -15.324, 15.183], [-13.25, -17.83, 14.537], [-16.106, -17.955, 15.002], [-5.79, -6.465, 17.13], [-8.85, -6.261, 17.123], [-7.456, -9.127, 17.097], [-11.88, -6.483, 17.132], [-10.213, -9.104, 17.093], [-8.853, -11.56, 16.936], [-13.257, -9.004, 17.136], [-11.865, -11.826, 17.135], [-10.195, -14.404, 17.123], [-14.635, -11.81, 17.132], [-13.257, -14.207, 17.148], [-11.878, -17.104, 17.131], [-7.482, -14.412, 17.121], [-14.619, -17.092, 17.128], [-8.847, -16.905, 17.052], [-13.251, -7.431, 19.442], [-7.372, -7.431, 19.442], [-5.903, -10.077, 19.442], [-10.312, -7.431, 19.442], [-8.842, -10.077, 19.442], [-7.372, -12.722, 19.442], [-11.781, -10.077, 19.442], [-10.312, -12.722, 19.442], [-8.842, -15.367, 19.442], [-13.251, -12.722, 19.442], [-11.781, -15.367, 19.442], [-10.312, -18.013, 19.442], [-14.72, -15.367, 19.442], [-13.251, -18.013, 19.442], [-16.19, -18.013, 19.442], [-5.903, -6.55, 21.755], [-8.842, -6.55, 21.755], [-7.372, -9.195, 21.755], [-11.781, -6.55, 21.755], [-10.312, -9.195, 21.755], [-8.842, -11.84, 21.755], [-13.251, -9.195, 21.755], [-11.781, -11.84, 21.755], [-10.312, -14.486, 21.755], [-14.72, -11.84, 21.755], [-13.251, -14.486, 21.755], [-11.781, -17.131, 21.755], [-7.372, -14.486, 21.755], [-14.72, -17.131, 21.755], [-8.842, -17.131, 21.755]]}, "notes_on_the_results": {"warnings": ["The ceramic's top, from which the height is taken, is at its highest Cl, and 1.17 Å above the bare face's. Of the atoms in its outer 1 Å, 2 of 6 Cl have risen by 1.09 to 1.17 Å, 2 of 6 K have risen by 0.10 Å and 1 of 6 Cl has sunk by 0.18 Å. The rest have kept their heights within 0.1 Å.", "The ceramic itself would cleave for less than the work of adhesion, at 0.41 J/m²."]}, "run_times": ["search of a film's placings with PET-MAD (96 atoms): 47 s on 16 vCPUs (AMD EPYC).", "r²SCAN+rVV10 relaxation of a slab, 5 runs (36 to 96 atoms): 44 to 326 s each on 16 vCPUs (AMD EPYC, Intel Xeon).", "r²SCAN+rVV10 levels of a slab (96 atoms): 53 s on 16 vCPUs (AMD EPYC)."]}